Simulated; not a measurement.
{"formula": "Sc3Sn4", "space_group": "Cmcm", "property": "relaxed structure and formation energy", "method": {"name": "r²SCAN", "program": "dft", "known_error": "On alloys and other crystals with few anions or none in our tests, it missed measured formation enthalpies by 0.05 eV per atom and volumes by 1.5% on average. Its competing phases and elements may have used any of our builds. Put on one zero, their energies agreed within 0.13 meV per atom in nine of ten, but about one magnetic run in fifty ended in another state."}, "notes": ["The values with spin–orbit coupling rest on a further run, with no atom moved. All the others leave it out.", "The hull is built from a list of measured and predicted phases of these elements, in the same method. Most of those were relaxed by a learned potential and then loosely by DFT, which in a few left the potential's cell as it was.", "In our tests the cohesive energies of 22 transition metals missed by 0.4 eV per atom on average, and a compound carries its elements' errors in proportion.", "The states at the Fermi level are averaged over about 0.1 eV.", "A label such as Sc1 counts that element's sites, in the structure's order.", "The formation energy is relative to hcp Sc (ferromagnetic in r²SCAN, unlike the real metal; the moments lower that metal by about 40 meV per Sc atom) and grey Sn.", "Our list of phases has no other structure of this formula, so none was compared.", "r²SCAN puts grey tin, the reference for Sn, about 0.1 eV per atom too far below white tin, the metal (against the real difference in Mehl et al., arXiv:2010.07168). So a metal's formation energy can be about 0.1 eV too high for each Sn atom, as our fit to measured intermetallics also finds, with a wide scatter. That changes its energy above the hull only where elemental Sn is a competing phase."], "values": {"formation_energy_eV_per_atom": -0.528, "energy_above_hull_meV_per_atom": 73, "cohesive_energy_eV_per_atom": 4.12, "band_gap_eV": 0.0, "states_at_fermi_level_per_eV_per_atom": 0.4, "unenhanced_sommerfeld_coefficient_mJ_per_K2_per_mol_of_atoms": 0.93, "density_g_per_cm3": 5.97, "volume_Å3_per_atom": 24.22, "magnetic_order": "none", "formation_energy_with_spin_orbit_eV_per_atom": -0.529, "band_gap_with_spin_orbit_eV": 0.0, "states_at_fermi_level_with_spin_orbit_per_eV_per_atom": 0.4, "dimensions_of_bonding": 3, "is_polar": false, "nearest_neighbours_Å": {"Sc–Sn": 2.89, "Sn–Sn": 2.9}, "neighbours": {"Sc1": "7 Sn (1 at 2.89, 4 at 3.02 and 2 at 3.30 Å) and 2 Sc at 3.63 Å", "Sc2": "8 Sn at 3.05 to 3.20 Å and 1 Sc at 3.63 Å", "Sn1": "4 Sn at 3.04 Å and 4 Sc at 3.05 Å", "Sn2": "7 Sc (1 at 2.89, 4 at 3.10 and 2 at 3.30 Å) and 2 Sn at 2.90 Å", "Sn3": "3 Sn (1 at 2.90 and 2 at 3.04 Å) and 6 Sc at 3.02 to 3.20 Å"}, "lowest_mixture_of_other_formulas": [{"formula": "ScSn", "space_group": "I4_1/amd", "share_of_atoms": 0.571, "formation_energy_eV_per_atom": -0.695, "structure_is_by_analogy": true}, {"formula": "ScSn2", "space_group": "I4_1/amd", "share_of_atoms": 0.429, "formation_energy_eV_per_atom": -0.473, "structure_is_from": "the Materials Project"}], "energy_above_that_mixture_meV_per_atom": 73}, "structure": {"cell": {"a": 4.156, "b": 10.904, "c": 14.966}, "sites": [["Sc", "4c", 0, 0.0859, 0.25], ["Sc", "8f", 0, 0.3449, 0.0976], ["Sn", "4a", 0, 0, 0], ["Sn", "4c", 0, 0.8206, 0.25], ["Sn", "8f", 0, 0.362, 0.6089]], "relaxed_in": "r²SCAN", "before_relaxation": {"source": "a guess, made by putting other elements into a structure that a learned potential had relaxed, and scaling its cell", "space_group": "Cmcm", "cell": {"a": 4.145, "b": 10.849, "c": 14.66}, "sites": [["Sc", "4c", 0, 0.0625, 0.25], ["Sc", "8f", 0, 0.3342, 0.0975], ["Sn", "4a", 0, 0, 0], ["Sn", "4c", 0, 0.7958, 0.25], ["Sn", "8f", 0, 0.3758, 0.6083]]}}, "notes_on_the_results": {"notes": ["DFT reaches this structure both by itself and after a learned potential has taken the relaxation's first steps. No distortion of lower symmetry was looked for, except any that an order of spins or orbitals brings, so the crystal may be unstable against one.", "No lower state came from starting with parallel spins."]}, "run_times": {"relaxation_and_ground_state": ["The learned potential PET-MAD, first guess at the structure, which DFT may not use (14 atoms): 13 s on 4 vCPUs (Intel Xeon).", "r²SCAN single point, 3 runs (14 atoms): from 13 s (120 k-points, light settings) to 24 s (40 k-points, spin-polarised) on 4 vCPUs (AMD EPYC), summing to 60 s.", "r²SCAN single point, 3 runs (14 atoms): from 13 s (120 k-points, spin-polarised, light settings) to 15 s (288 k-points) on 16 vCPUs (AMD EPYC), summing to 41 s.", "r²SCAN relaxation, 2 runs (14 atoms): 10 s (48 k-points, 5 steps) and 16 s (120 k-points, 6 steps) on 16 vCPUs (AMD EPYC).", "r²SCAN single point with band energies (14 atoms, 180 k-points, bands at 150 k-points): 19 s on 16 vCPUs (AMD EPYC).", "r²SCAN single point with density of states (14 atoms, 54 k-points, 432-point k-mesh for the density of states): 12 s on 16 vCPUs (AMD EPYC).", "r²SCAN+SOC single point with density of states (14 atoms, 54 k-points, 432-point k-mesh for the density of states): 73 s on 16 vCPUs (AMD EPYC).", "Together these used 50 vCPU-minutes."]}}